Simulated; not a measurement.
{"formula": "ZnAl2GeN4", "space_group": "I-42m", "property": "effective masses", "method": {"name": "r²SCAN without spin–orbit coupling or phonons, as the bare bands' conductivity masses, averaged over each edge's carriers at 300 K", "program": "The DFT code and BoltzTraP2 26.3.1", "known_error": "In our tests against HSE06 with spin–orbit coupling, r²SCAN's mean masses were 8% off for the electrons of 12 semiconductors and 13% off for the holes of nine, which were mostly too light."}, "notes": ["A carrier's mass is the harmonic mean over directions.", "The distance to the next band is the least at one k-point, among the states within 0.1 eV of the edge.", "The remaining notes are on the crystal's structure and ground state.", "The gap in r²SCAN is typically 20 to 30% too narrow, by our tests."], "structure": {"cell": {"a": 4.461, "c": 8.725}, "sites": [["Zn", "2a", 0, 0, 0], ["Al", "4d", 0, 0.5, 0.25], ["Ge", "2b", 0, 0, 0.5], ["N", "8i", 0.2334, 0.2334, 0.3693]], "relaxed_in": "r²SCAN", "starting_structure": "a calculated one from the Alexandria database"}, "values": {"electron_mass_mₑ": 0.28, "electron_masses_by_direction_mₑ": {"in the ab plane": 0.26, "along c": 0.33}, "electron_density_of_states_mass_mₑ": 0.28, "effective_density_of_conduction_states_at_300_K_per_cm3": 3.7e+18, "conduction_bottom_at": "Γ", "distance_to_the_next_conduction_band_eV": 0.72, "hole_mass_mₑ": 1.2, "hole_masses_by_direction_mₑ": {"in the ab plane": 1.1, "along c": 1.6}, "hole_density_of_states_mass_mₑ": 3.4, "effective_density_of_valence_states_at_300_K_per_cm3": 1.6e+20, "valence_top_at": "Γ", "distance_to_the_next_valence_band_eV": 0.0}, "ground_state": {"method": "r²SCAN", "program": "dft", "energy_above_hull_meV_per_atom": 9, "magnetic_order": "none"}, "notes_on_the_results": {"notes": ["Two bands meet at the valence top."]}, "run_times": {"this_property": ["r²SCAN single point with band energies, 6 runs (8 atoms, 5×5×5 k-mesh): from 9 s (bands at 152 k-points) to 29 s (bands at 280 k-points) on 4 vCPUs, summing to 89 s.", "BoltzTraP2, band interpolation and Boltzmann transport (8 atoms, 4 bands, 729 irreducible k-points): 35 s on 4 vCPUs (Intel Xeon).", "Together these used 8.3 vCPU-minutes."]}}